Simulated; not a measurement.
{"formula": "Au5Sn", "space_group": "Cmmm", "property": "Mössbauer parameters", "of": {"nucleus": "119Sn"}, "method": {"name": "r²SCAN", "program": "dft", "known_error": "In our tests its isomer shifts missed 27 measured ones by 0.12 mm/s on average, and its splittings were typically a quarter off, and too large for tin(II)."}, "notes": ["The parameters are for atoms at rest. Velocities are for the γ ray of 23.87 keV. The splitting has the sign of eQVzz, for the excited level's tabulated quadrupole moment Q of −132 mb (Stone, IAEA, INDC(NDS)-0833, 2021).", "The isomer shift is against CaSnO₃ or SnO₂, from the density at the nucleus by a straight line that is fitted to the measured shifts of 27 sites. How well it ranks similar crystals hasn't been tested.", "Spin–orbit coupling is left out, which can move the gradients at and beside Au and Sn. In our tests it moved some heavy elements' by next to nothing, and Bi's in Bi₂Se₃ by over half."], "values": {"sites": {"Sn": {"isomer_shift_mm_per_s": 2.18, "quadrupole_splitting_mm_per_s": -0.11}}}, "structure": {"cell": {"a": 4.275, "b": 12.351, "c": 4.195}, "sites": [["Au", "2a", 0, 0, 0], ["Au", "4i", 0, 0.3293, 0], ["Au", "4j", 0, 0.166, 0.5], ["Sn", "2c", 0.5, 0, 0.5]], "relaxed_in": "r²SCAN", "starting_structure": "a calculated one from the Alexandria database"}, "ground_state": {"method": "r²SCAN", "program": "dft", "energy_above_hull_meV_per_atom": 60, "magnetic_order": "none"}, "notes_on_the_results": {"notes": ["At Sn, a coarser mesh of k-points changes the quadrupole splitting by 0.03 mm/s.", "So its gradient, in 10²¹ V/m², isn't given as a value: Vzz = +1.23 along b and η = 0.89.", "By Löwdin's projections, Sn's valence shell holds 1.69 s and 2.91 p electrons, of which the p orbital along the axis of Vzz holds 0.97 electrons, and the two across it 0.97 each on average. These counts move charge from anions to cations, so they compare only between sites with like neighbours, and to about 0.03 electron. In our tests an imbalance of under 0.2 electron followed the gradient poorly. In a few test crystals an s electron was worth about +3.6 mm/s of shift, and a p electron −0.4.", "The remaining notes are on the crystal's structure and ground state.", "Another structure of this formula, a measured one (COD 1510571) in space group R32, lies 23 meV per atom below the crystal."]}, "run_times": {"this_property": ["r²SCAN single point with electric field gradients (6 atoms, 3,528 k-points): 31 s on 16 vCPUs (Intel Xeon).", "r²SCAN single point with electric field gradients (6 atoms, 1,728 k-points): 42 s on 4 vCPUs (Intel Xeon).", "r²SCAN single point (6 atoms, 768 k-points): 26 s on 4 vCPUs (Intel Xeon).", "Together these used 13 vCPU-minutes."]}}